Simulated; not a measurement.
{"formula": "CaMoO4", "space_group": "I4_1/a", "property": "core-level shift in X-ray photoemission", "of": {"line": "Ca 2p", "reference": "calcium, in space group 225"}, "method": {"name": "r²SCAN without spin–orbit coupling, with a core electron taken out of one atom in a supercell of 96 atoms, and the valence electrons relaxed (ΔSCF). Our own script subtracts the reference crystal's result", "program": "VASP 6.6.1, with our DFT code and pydefect 0.10.1 for a charged supercell's images", "known_error": "In our tests on 16 lines of oxides with a gap, 11 shifts were 0.4 to 1.5 eV above the measured ones, by 1.1 on average, and the others, which were Ti's and those of the narrow-gap Bi₂O₂Se, were up to 0.8 below them."}, "notes": ["The hole leaves the supercell charged. The screening part includes a correction of +0.51 eV for its periodic images, with the electrons' permittivity of 3.7 to 3.8 that our DFT code gives in r²SCAN.", "Counted from the valence band's top, as the known error's measurements of such crystals are too, a shift tells as much of that top as of the atom's charge. Counted from the Fermi level, as most spectra are, the line would lie higher by up to that top's real distance from the conduction band. The top is r²SCAN's, whose error differs between kinds of state, so a small shift between two crystals with unlike tops may be the functional's.", "A positive shift is a higher binding energy than the reference's. The initial-state part is from the level's depth in the ground state, and the screening part is positive where the hole is screened less well than in the reference. Satellites, vibrations and surfaces are left out.", "The level's depth is from the crystal's own cell, and the screening part from two runs of the supercell with the same settings, with the hole and without. There the hole's atom is a species of its own, and the others may have softer PAW files.", "The reference was calculated at its measured structure.", "The remaining notes are on the crystal's structure and ground state.", "In a wide-gap oxide of Ti, V, Nb, Ta, Mo or W, the gap in r²SCAN is typically 0 to 15% below the measured edge of absorption, by our tests."], "caution": "The crystal's structure or ground state is in some doubt; see the notes after the results.", "values": {"binding_energy_from_the_valence_band_top_eV": 344.1, "binding_energy_shift_eV": -2.1, "initial_state_part_eV": -4.87, "screening_part_eV": 2.77, "counted_from": "the valence band's top", "reference_counted_from": "the Fermi level"}, "structure": {"origin_choice": 2, "cell": {"a": 5.226, "c": 11.383}, "sites": [["Ca", "4a", 0, 0.25, 0.125], ["Mo", "4b", 0, 0.25, 0.625], ["O", "16f", 0.1506, 0.0075, 0.7097]], "relaxed_in": "r²SCAN", "starting_structure": "a measured one from the Crystallography Open Database"}, "ground_state": {"method": "r²SCAN", "program": "our DFT code", "energy_above_hull_meV_per_atom": 0, "magnetic_order": "none"}, "notes_on_the_results": {"notes": ["The remaining notes are on the crystal's structure and ground state.", "Learned potentials relaxed some other structures of this formula and put them higher, and DFT didn't calculate them, so one may still be lower."]}, "run_times": {"this_property": ["Our DFT code, r²SCAN DFPT permittivity and Born charges with their ground state (12 atoms, 75 k-points): 45 s on 16 vCPUs (Intel Xeon).", "pydefect, image-charge correction: 2 s on 4 vCPUs (AMD EPYC).", "Its runs, timed or not, include those on its reference."]}}